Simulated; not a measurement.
{"series": "Core levels of the products of the adsorption of NHx on α-cristobalite SiO₂(101) with 4.9 single silanols per nm²", "what_changes": "the number of H", "about": "These values are gathered from the members' own records, and the series may have further members that aren't given here. A pair of members is compared in the methods that have both. The methods disagree on it if two put it in opposite orders, each by more than any stated margin, and it's otherwise too close to tell if one is within that margin. Signs are counted likewise. A percentage is null where the mean size is within the margin. Agreement between methods doesn't show that they're right.", "quantities": [{"quantity": "N 1s binding energy from the clean face's vacuum level, in eV", "methods_and_checks": ["Plane-wave PAW DFT in VASP 6.6.1, as the difference of total energies with and without a core hole, corrected on a surface for the hole's periodic images. Each functional takes the same structure, which r²SCAN+rVV10 in our DFT code relaxed, mostly from a learned potential's proposal. Each element's binding energies are tied to one measured line, so the functionals' agreement on their size shows little, and it's their changes between members that test them. The runs have a frozen core, and on our test molecules r²SCAN's 2p shifts of Al, Si, P and S were on average 6 to 7% larger than all-electron PySCF's, by up to 0.6 eV, and some metals' were off by as large a share or more. A small shift whose initial- and final-state parts nearly cancel can be off by a larger one. A member with unlike atoms of an element gives the sort that its note names. Unless the quantity names an element, that atom can be of another element from one member to the next, as the one that binds comes first. Outside metals each face has its own zero, its vacuum level, so a change of binding energy between faces includes that of their potentials, and spectra wouldn't show it as it stands. Members can differ in their site and coverage, and their own records have the known errors."], "members": [{"member": "N", "note": "1s of N in NH, bonded to H, and to O of the surface; its own record has a doubt; its sort is unchecked against measurements. Its energy was slow to settle, probably as electrons drifted into a level that the hole pulls down, so every functional's value may include some or all of that transfer.", "r²SCAN": 406.78, "HSE06": 407.03, "PBEsol": 406.75}, {"member": "NH", "note": "1s of N in NH2, bonded to 2 H, and to O of the surface; its sort is unchecked against measurements", "r²SCAN": 406.85, "HSE06": 406.94, "PBEsol": 406.8}], "agreement": {"margin": 0.1, "all methods": {"on_each_member's_sign": {"agree": 2, "disagree": 0}, "on_each_pair's_order": {"agree": 0, "disagree": 0, "too_close_to_tell": 1}}, "HSE06 against r²SCAN": {"on_each_member's_sign": {"agree": 2, "disagree": 0}, "on_each_pair's_order": {"agree": 0, "disagree": 0, "too_close_to_tell": 1}, "mean_difference": 0.17, "mean_absolute_difference_as_percent_of_the_mean_size": 0.0, "mean_absolute_difference_in_changes_between_members_as_percent_of_their_mean_size": null}, "PBEsol against r²SCAN": {"on_each_member's_sign": {"agree": 2, "disagree": 0}, "on_each_pair's_order": {"agree": 0, "disagree": 0, "too_close_to_tell": 1}, "mean_difference": -0.04, "mean_absolute_difference_as_percent_of_the_mean_size": 0.0, "mean_absolute_difference_in_changes_between_members_as_percent_of_their_mean_size": null}}}, {"quantity": "shift from the substrate's own line, of a surface atom that the species has changed, in eV", "methods_and_checks": ["Plane-wave PAW DFT in VASP 6.6.1, as the difference of total energies with and without a core hole, corrected on a surface for the hole's periodic images. Each functional takes the same structure, which r²SCAN+rVV10 in our DFT code relaxed, mostly from a learned potential's proposal. Each element's binding energies are tied to one measured line, so the functionals' agreement on their size shows little, and it's their changes between members that test them. The runs have a frozen core, and on our test molecules r²SCAN's 2p shifts of Al, Si, P and S were on average 6 to 7% larger than all-electron PySCF's, by up to 0.6 eV, and some metals' were off by as large a share or more. A small shift whose initial- and final-state parts nearly cancel can be off by a larger one. A member with unlike atoms of an element gives the sort that its note names. Unless the quantity names an element, that atom can be of another element from one member to the next, as the one that binds comes first. Outside metals each face has its own zero, its vacuum level, so a change of binding energy between faces includes that of their potentials, and spectra wouldn't show it as it stands. Members can differ in their site and coverage, and their own records have the known errors."], "members": [{"member": "N", "note": "1s of surface O bonded to Si, and to N of the species; its sort is unchecked against measurements", "r²SCAN": 1.66, "HSE06": 1.7, "PBEsol": 1.79}, {"member": "NH", "note": "1s of surface O bonded to Si, and to N of the species; its sort is unchecked against measurements", "r²SCAN": 0.82, "HSE06": 0.85, "PBEsol": 0.92}], "agreement": {"margin": 0.1, "all methods": {"on_each_member's_sign": {"agree": 2, "disagree": 0}, "on_each_pair's_order": {"agree": 1, "disagree": 0}}, "HSE06 against r²SCAN": {"on_each_member's_sign": {"agree": 2, "disagree": 0}, "on_each_pair's_order": {"agree": 1, "disagree": 0}, "mean_difference": 0.035, "mean_absolute_difference_as_percent_of_the_mean_size": 2.8, "mean_absolute_difference_in_changes_between_members_as_percent_of_their_mean_size": 1.2}, "PBEsol against r²SCAN": {"on_each_member's_sign": {"agree": 2, "disagree": 0}, "on_each_pair's_order": {"agree": 1, "disagree": 0}, "mean_difference": 0.115, "mean_absolute_difference_as_percent_of_the_mean_size": 9.3, "mean_absolute_difference_in_changes_between_members_as_percent_of_their_mean_size": 3.6}}}]}